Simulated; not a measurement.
{"formula": "RuS2", "space_group": "Pa-3", "property": "quasiparticle band gap", "method": {"name": "G₀W₀ from r²SCAN with our DFT code's correction for the incomplete basis, without phonons or spin–orbit coupling, but for the values that name the coupling", "program": "Our DFT code, with the basis correction from", "known_error": "In our tests on 13 compounds of Ru, Pd, Os, Ir or Pt, G₀W₀ from r²SCAN with the basis correction and the self-energy's diagonal alone missed 8 measured band gaps by 0.1 eV on average (by 13% in the median) and by 0.3 at worst, and was too wide in 5 and too narrow in 3. It lay from 0.12 eV below to 0.54 eV above the 5 measured optical gaps, which excitons can lower, and differed from them by 10% in the median. Spin–orbit coupling was included in those tests."}, "notes": ["For the gap with spin–orbit coupling, each band edge is moved as the coupling moves it in r²SCAN.", "Coordinates of k are in the reciprocal axes of the conventional cell."], "values": {"band_gap_eV": 1.21, "gap_type": "indirect", "valence_top_at": "near k = (0.45, 0, 0)", "conduction_bottom_at": "Γ", "least_direct_gap_eV": 1.45, "least_direct_gap_at": "Γ", "numerical_error_eV": 0.25, "quasiparticle_weight_at_valence_top": 0.74, "quasiparticle_weight_at_conduction_bottom": 0.79, "gap_between_the_same_states_in_r²SCAN_eV": 0.88, "gap_between_the_same_states_with_bare_exchange_eV": 7.1, "band_gap_with_spin_orbit_eV": 1.2, "least_direct_gap_with_spin_orbit_eV": 1.41}, "measured": ["The measured band gap is about 1.3 eV, at an unstated temperature, by an optical measurement, on a single crystal, taken here to be of the form with space group Pa-3 (Bichsel et al., Journal of Physics C Solid State Physics, 1984).", "A measured gap includes the effects of vibrations and of spin–orbit coupling, which usually narrow it, and an optical one is lower again by the exciton's binding. Where the gap is indirect, a value that isn't said to be direct or indirect may be the lowest direct gap.", "Measured: band gap 1.4 eV (laurite, approximate value).", "Measured: smallest direct gap 1.85 eV."], "structure": {"cell": {"a": 5.632}, "sites": [["Ru", "4a", 0, 0, 0], ["S", "8c", 0.3879, 0.3879, 0.3879]], "relaxed_in": "r²SCAN", "starting_structure": "a measured one from the Crystallography Open Database"}, "ground_state": {"method": "r²SCAN", "program": "our DFT code", "energy_above_hull_meV_per_atom": 0, "band_gap_eV": 0.88, "magnetic_order": "none"}, "notes_on_the_results": {"notes": ["On 54 k-points, with the screening and the empty bands cut off at 100 eV, G₀W₀'s gap is an unconverged 0.80 eV between the final edge states. Extrapolating the mesh, from 32 and 54 points, changes that by +0.03 eV. Our DFT code's own correction for the incomplete basis, taken from two further runs on that finer mesh, one without it and one with it and with the program's own choice of bands and screening cutoff, changes it by +0.38 eV. An edge lies between the mesh's points, where the correction is interpolated. The numerical error is about ±0.25 eV, mostly from the basis. The basis's share of that error isn't measured for this crystal, but is taken as 40% of the correction, and at least 0.25 eV.", "The compact d levels of Ru converge very slowly with the basis in GW, so where they form a band edge, the gap rests on our DFT code's correction for that basis, and may be off by a few tenths of an eV. Its accuracy isn't established for Ru, where the error may be larger.", "Spin–orbit coupling changes r²SCAN's gap by under 0.02 eV.", "As is usual, this G₀W₀ takes only the self-energy's diagonal, and linearises the quasiparticle equation. The weights Z are from the runs without the basis correction.", "Our DFT code gives the quasiparticle levels and their correction for the basis, and our own scripts extrapolate them in k-points and interpolate them onto a denser mesh of k-points.", "The remaining notes are on the crystal's structure and ground state.", "An estimate puts this formula's other structure higher. It rests on a stored DFT result in ABINIT's r²SCAN, shifted by a fit to the scale of our DFT code's r²SCAN. Only the shift depends on a structure that a learned potential relaxed."]}, "run_times": {"this_property": ["Our DFT code, G₀W₀@r²SCAN quasiparticle energies with their ground state, 2 runs (12 atoms, 462 bands, 100 eV screening cutoff): 22 s (32 k-points) and 34 s (54 k-points) on 4 vCPUs (AMD EPYC).", "Our DFT code, r²SCAN single point with band energies, 2 runs (12 atoms, 128 k-points): 7 s (bands at 8 k-points) and 7 s (bands at 2 k-points) on 4 vCPUs (AMD EPYC).", "Our DFT code, G₀W₀@r²SCAN quasiparticle energies without the basis correction, with their ground state (12 atoms, 54 k-points, 462 bands, 100 eV screening cutoff): 4.0 min on 4 vCPUs (Intel Xeon).", "Our DFT code, G₀W₀@r²SCAN quasiparticle energies with the basis correction, with their ground state (12 atoms, 54 k-points, 297 bands, 100 eV screening cutoff): 2.7 min on 4 vCPUs (Intel Xeon).", "Our DFT code, r²SCAN+SOC single point with band energies (12 atoms, 5×5×5 k-mesh, with a search for the band edges over many further k-points): 7 s on 16 vCPUs (AMD EPYC).", "Together these used 33 vCPU-minutes."]}}